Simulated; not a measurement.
{"formula": "Na5TcO6", "space_group": "C2/m", "property": "effective masses", "method": {"name": "r²SCAN without spin–orbit coupling or phonons, as the bare bands' conductivity masses, averaged over each edge's carriers at 300 K", "program": "The DFT code and BoltzTraP2 26.3.1", "known_error": "We have no test on bands as narrow as its holes', whose masses depend strongly on the functional, and whose real carriers often hop as small polarons, while in our tests the electrons' masses of 12 semiconductors were 8% off HSE06's."}, "notes": ["A carrier's mass is the harmonic mean over directions.", "The distance to the next band is the least at one k-point, among the states within 0.1 eV of the edge.", "Coordinates of k are in the reciprocal axes of the conventional cell.", "The remaining notes are on the crystal's structure and ground state.", "The gap in r²SCAN is typically 20 to 30% too narrow, by our tests."], "structure": {"cell": {"a": 5.623, "b": 9.654, "c": 5.55, "beta": 110.57}, "sites": [["Na", "2a", 0, 0, 0], ["Na", "4g", 0, 0.3273, 0], ["Na", "4h", 0, 0.1666, 0.5], ["Tc", "2d", 0, 0.5, 0.5], ["O", "4i", 0.2966, 0, 0.7049], ["O", "8j", 0.2095, 0.361, 0.714]], "relaxed_in": "r²SCAN", "starting_structure": "a calculated one from the Alexandria database"}, "values": {"electron_mass_mₑ": 2.1, "electron_masses_by_direction_mₑ": {"along b": 1.8, "at 7° from the normal to the bc plane": 1.8, "at 7° from c": 3.1}, "electron_density_of_states_mass_mₑ": 3.4, "effective_density_of_conduction_states_at_300_K_per_cm3": 1.6e+20, "conduction_bottom_at": "zone-boundary point k = (0.5, 0.5, −0.5)", "distance_to_the_next_conduction_band_eV": 0.16, "hole_mass_mₑ": 17, "hole_masses_by_direction_mₑ": {"along c": 12, "normal to the bc plane": 20, "along b": 24}, "hole_density_of_states_mass_mₑ": 31, "effective_density_of_valence_states_at_300_K_per_cm3": 4.3e+21, "valence_top_at": "zone-boundary point k = (0.5, 0.5, −0.5)", "distance_to_the_next_valence_band_eV": 0.0}, "ground_state": {"method": "r²SCAN", "program": "dft", "energy_above_hull_meV_per_atom": 0, "magnetic_order": "none"}, "run_times": {"this_property": ["r²SCAN single point with band energies, 4 runs (12 atoms, 4×4×4 k-mesh): from 3 s (bands at 129 k-points) to 16 s (bands at 320 k-points) on 16 vCPUs, summing to 36 s.", "r²SCAN single point with band energies, 2 runs (12 atoms, 4×4×4 k-mesh): 8 s (bands at 1 k-point) and 12 s (bands at 77 k-points) on 4 vCPUs.", "BoltzTraP2, band interpolation and Boltzmann transport (12 atoms, 9 bands, 466 irreducible k-points): 11 s on 4 vCPUs (AMD EPYC).", "Together these used 12 vCPU-minutes."]}}